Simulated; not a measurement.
{"formula": "Ba3Cu2Sb4", "space_group": "C2/m", "property": "optical response and colour of a metal", "method": {"name": "r²SCAN+rVV10", "program": "dft", "known_error": "In our tests on 21 metals, its reflectance near 633 nm missed the measured one by 4 percentage points in the median, but by 19 to 28 in copper, TiN and AuAl₂, and in an earlier test by 38 in VN."}, "notes": ["The spectrum is that of independent particles, without local fields or spin–orbit coupling. The free electrons' damping isn't calculated, but taken as 0.1 eV. The transitions between bands are smeared by 0.1 eV, and their lifetimes, which would smooth peaks and dips, are left out.", "A reflectance is a flat surface's at normal incidence, and the colour is that of its mirror reflection in daylight. They and ε are means over polarisations. The film is free-standing and has that mean ε, and the sunlight is AM1.5G. The sphere is far smaller than the wavelength, and a value for a range is a mean over photon energy. The dip is the lowest clear local minimum from 390 to 750 nm, and its place is only rough.", "r²SCAN+rVV10 puts the filled d bands of Cu too high, so any transitions from them begin too low, in a true metal by some tenths of an eV.", "The lowest plasmon is taken as the first energy at which ε₁ rises through zero with an ε₂ under 2, or under 5 if that zero is sharp. The strongest peak of energy loss can lie far higher. Over 8 eV ε₁ often grazes zero, so the plasmon can be many eV wide, and another zero could have counted. Its energy hasn't been tested against measurement."], "structure": {"cell": {"a": 17.814, "b": 4.592, "c": 7.736, "beta": 112.99}, "sites": [["Ba", "2a", 0, 0, 0], ["Ba", "4i", 0.1465, 0, 0.6037], ["Cu", "4i", 0.3403, 0, 0.0512], ["Sb", "4i", 0.2066, 0, 0.1276], ["Sb", "4i", 0.4904, 0, 0.3123]], "relaxed_in": "r²SCAN+rVV10", "starting_structure": "a calculated one from the Open Quantum Materials Database"}, "values": {"unscreened_plasma_energy_of_free_electrons_eV": 2.25, "least_unscreened_plasma_energy_over_polarisations_eV": 1.16, "polarisation_of_plasmon_and_onset": "in the direction in which the crystal conducts best", "lowest_plasmon_eV": 11.33, "interband_onset_eV": null, "reflectance_percent": {"450 nm": 36, "550 nm": 36, "633 nm": 34, "650 nm": 33}, "permittivity_at_633_nm": {"ε1": 9.9, "ε2": 7.9}, "dip_in_reflectance": {"wavelength_nm": 720, "reflectance_percent": 31}, "interband_ε2": {"0.5 eV": 14, "0.75 eV": 10, "1 eV": 6.0, "1.25 eV": 4.2, "1.5 eV": 5.9, "2 eV": 8.1, "3 eV": 10, "5 eV": 7.0}, "colour_CIELAB": {"L*": 66, "a*": -2, "b*": -1, "C*": 2}, "sunlight_absorbed_by_an_opaque_piece_percent": 64, "daylight_through_a_10_nm_film_percent": 40, "width_of_hyperbolic_range_eV": 0.07, "absorption_of_a_small_sphere_in_water_um2_per_um3": {"400 to 700 nm": 12, "700 to 1350 nm": 7.4}, "mean_interband_ε2_from_800_to_2500_nm": 7.3}, "ground_state": {"method": "r²SCAN+rVV10", "program": "dft", "energy_above_hull_meV_per_atom": 89, "magnetic_order": "none"}, "notes_on_the_results": {"notes": ["The free electrons' plasma energy is 2.25 eV (3.4 along b, 1.6 at 49° from a and 1.2 at 26° from c). The plasmon is given for light polarised in the direction in which the crystal conducts best. That polarisation's ε₁ first rises through zero at 1.29 eV, but with an ε₂ of 5.1 that is too damped to count as a plasmon. The lowest zero that is sharp, or has little loss, is the plasmon at 11.33 eV.", "Up to 8 eV, the mean ε₂ of the transitions between bands has a local peak of 12 at 3.6 eV. For light polarised in the direction in which the crystal conducts best, the ε₂ of the transitions between bands is already over 1 at 0.3 eV, the lowest energy that is looked at, so no onset is given. A clear window, in which it stays under 1 just above the plasmon, is looked for only where the plasmon lies under 5 eV.", "At 633 nm, depending on the polarisation, the reflectance runs from 29 to 38%, a contrast of 9 points.", "Between 0.5 and 5 eV, a small sphere of it in water absorbs with its most prominent peak at 1.17 eV, where its cross-section for each volume is 9.6 μm² per μm³ and ε is −2.9 + 5.3i for the polarisation that absorbs most. By 5 eV that cross-section has risen further, to 64. The sphere's plasmon needs ε₁ near −3.5 and a small ε₂.", "From 0.95 eV to 1.02 eV the crystal is hyperbolic: ε₁ is negative for one polarisation and positive for another, and in both larger in size than ε₂. The loss matters least at 1.00 eV, where ε is −8.4 + 8.2i along b and 8.7 + 3.9i along c. Its lower end is set by the negative ε₁, and just beyond it ε is −10 + 10i along b. Its upper end is set by the negative ε₁, and just beyond it ε is −7.4 + 7.4i along b.", "The remaining notes are on the crystal's structure and ground state.", "Another structure of this formula, one from Alexandria in space group C2/m too but with its atoms arranged differently, lies 50 meV per atom below the crystal."]}, "run_times": {"this_property": ["r²SCAN+rVV10 single point with independent-particle optics (9 atoms, 240 k-points, 120-point k-mesh for the optics, 158 bands, k·p interpolation between the k-points): 49 s on 16 vCPUs (AMD EPYC)."]}}